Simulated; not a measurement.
{"formula": "NaLiAg2Cl4", "space_group": "Pmn2_1", "property": "refractive index and optical absorption", "method": {"name": "r²SCAN+rVV10 by independent particles, moved to HSE06's gap, without excitons, local fields, phonons or spin–orbit coupling", "program": "dft", "known_error": "In our tests on 54 crystals with direct gaps over 1.2 eV, it missed the refractive index measured below the gap by 3% on average, while Abbe numbers were about a quarter too high, and absorption near the edge was often only half the measured."}, "notes": ["The onsets share the error of HSE06's gap. In our tests on 80 compounds of Cu or Ag, HSE06 missed the measured gap by 0.35 eV on average, and was usually too narrow.", "The remaining notes are on the crystal's structure and ground state.", "r²SCAN+rVV10 puts Cu's and Ag's filled d levels too high, so such a compound's gap is typically 1 to 2 eV too narrow, and can close."], "caution": "The crystal's structure or ground state is in some doubt; see the notes after the results.", "structure": {"cell": {"a": 10.818, "b": 5.473, "c": 5.473}, "sites": [["Na", "2a", 0, 0.2509, 0], ["Li", "2a", 0, 0.7567, 0.4945], ["Ag", "4b", 0.25, 0.2499, 0.5005], ["Cl", "2a", 0, 0.2475, 0.5003], ["Cl", "2a", 0, 0.7506, 0.003], ["Cl", "4b", 0.2346, 0.7496, 0.5009]], "relaxed_in": "r²SCAN+rVV10", "starting_structure": "a calculated one from the Alexandria database"}, "values": {"refractive_index_at_long_wavelengths": 1.87, "electronic_permittivity": 3.5, "refractive_index_at_589_nm": 1.91, "refractive_index_at_589_nm_by_polarisation": {"along a": 1.92, "along b": 1.9, "along c": 1.9}, "birefringence_at_long_wavelengths": 0.011, "birefringence_at_589_nm": 0.012, "abbe_number": 32, "onset_of_direct_absorption_at_1_per_μm_eV": 5.08, "onset_above_band_gap_eV": 2.26, "onset_of_direct_absorption_at_10_per_μm_eV": 5.23, "direct_absorption_at_589_nm_per_μm": 0, "efficiency_of_an_ideal_solar_cell_0.5_μm_thick_by_direct_absorption_percent": 0.0}, "ground_state": {"method": "r²SCAN+rVV10", "program": "dft", "energy_above_hull_meV_per_atom": 20, "magnetic_order": "none"}, "notes_on_the_results": {"notes": ["Every transition is moved up by 1.08 eV, which makes the least direct gap 4.22 eV, as in HSE06. The band gap in HSE06 is 2.82 eV, and without phonons nothing is absorbed between the two. The calculated cell is nearly 2 copies of a smaller one, whose bands it folds together, so the least direct gap here may be an indirect gap of that smaller cell.", "The transition across r²SCAN+rVV10's least direct gap, at Γ in this cell's folded zone, is forbidden or nearly so: its Kane energy 2|p|²/m is under 0.01 eV. The first transition at that point whose mean Kane energy is 1 eV or more lies 1.23 eV higher.", "Direct absorption that is under 1 per μm, but can still matter in a thick piece, begins at the least direct gap of 4.22 eV.", "The polarisations' onsets lie close together: their spread, from where one reaches 1 per μm to where all do, is 0.03 eV.", "Up to 11 eV, the mean ε₂, smoothed by 0.1 eV, has a peak of 4.2 at 6.5 eV.", "Sunlight (AM1.5G) offers 3.0 mA/cm² above the band gap of 2.82 eV, of which a film 500 nm thick on a mirror, with no reflection at its front, absorbs 0.0 by direct transitions. With only the radiative loss of a perfect absorber with that gap, a film's efficiency would be 0.0%.", "The remaining notes are on the crystal's structure and ground state.", "The crystal's relaxation moved far from the starting structure.", "The crystal's structure is within 0.1 Å of space group I4/mmm."]}, "run_times": {"this_property": ["HSE06 single point with band energies (16 atoms, 54 k-points, bands at 3 k-points): 65 s on 16 vCPUs (Intel Xeon).", "r²SCAN+rVV10 single point with independent-particle optics (16 atoms, 48 k-points, 24-point k-mesh for the optics, 141 bands, k·p interpolation between the k-points): 1.9 min on 4 vCPUs (Intel Xeon).", "r²SCAN+rVV10 single point with independent-particle optics (16 atoms, 48 k-points, 1 k-point for the optics, 30 empty bands): 48 s on 4 vCPUs (Intel Xeon).", "Together these used 28 vCPU-minutes."]}}